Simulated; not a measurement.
{"formula": "KLi2UBr6", "space_group": "C2/c", "property": "orbital make-up of the electronic states", "method": {"name": "r²SCAN+U (U = 1 eV on uranium), with Löwdin's projections of the states", "program": "dft", "known_error": "We haven't tested it with a U on an f shell, and without a U another choice of orbitals often changes a share by 10 to 60% of itself, and typically moves a centre by 0.1 eV, or by 0.3 for an early metal's d and 0.7 for a metal's p."}, "notes": ["The DFT code projects the states on free atoms' orbitals, made orthogonal by Löwdin's method, and our own script averages over energy, so counts and shares are approximate.", "A shell's centre is the mean energy of the middle 80% of its filled states, over all its element's atoms, and its marks are the means around their 10% and 90% points. Its count includes its share of the bonds, so a formally empty shell has one too.", "Energies are from the valence-band top, and states are counted down to −12 eV, or −17 for K 3p, U 6d and Br 4p. A shell may have gaps between its marks, so its centre is a mean and needn't be a level. Weight in a distant band can pull a mark far out, and the centre too.", "The U lowers the filled states of the shell that it acts on and raises the empty ones, so these figures depend on its size.", "In reality the 5f states of U are much changed by spin–orbit coupling and by correlation, which are left out, so their figures are only a rough guide.", "The shares of the highest filled and the lowest empty state are means over any states that are degenerate with them. Those within 0.3 eV can differ, since a flatter band nearby can outweigh that state.", "The rest of the states lies in shells that aren't named, such as most elements' outer s, or in no orbital, as between the atoms. Most metals' empty p shells aren't projected on, so their neighbours' counts and shares take in part of that weight.", "The d shell of U is wide enough to take in part of the neighbours' states, so its weight in the filled states can be too high.", "These states are calculated without spin–orbit coupling, which would split Br 4p.", "The remaining notes are on the crystal's structure and ground state.", "The ground state's moments on uranium are the spins alone, without the orbital moments that spin–orbit coupling brings. The real moments on uranium, and their order, may be quite different, or they may vanish.", "In our tests on UO₂, CeO₂ and CeF₃, the gap in r²SCAN+U was about 1 to 3 eV too narrow (against the measured gaps in Chen and Kaltsoyannis, J. Phys. Chem. C 126, 11426, 2022; Lukens et al., Chemical Science, 2023; and Itoh et al., Journal of Luminescence, 2009).", "With spin–orbit coupling a gap in r²SCAN+U is usually too narrow, so it needn't be nearer the real one than the gap without.", "r²SCAN+U can choose the wrong magnetic order, or give one to a crystal that really has none."], "caution": "The crystal's structure or ground state is in some doubt; see the notes after the results.", "structure": {"cell": {"a": 14.973, "b": 13.137, "c": 8.187, "beta": 114.97}, "sites": [["K", "4e", 0, 0.0929, 0.25], ["Li", "8f", 0.1984, 0.4287, 0.1227], ["U", "4e", 0, 0.728, 0.25], ["Br", "8f", 0.1064, 0.2734, 0.1392], ["Br", "8f", 0.1181, 0.1047, 0.6953], ["Br", "8f", 0.1482, 0.4273, 0.7817]], "relaxed_in": "r²SCAN+U (U = 1 eV on uranium)", "starting_structure": "a calculated one from the Alexandria database"}, "values": {"filled_shells": {"K 3p": {"electrons_per_atom": 6.0, "centre_eV": -13.98, "lower_mark_eV": -14.1, "upper_mark_eV": -13.9}, "U 6d": {"electrons_per_atom": 1.7, "centre_eV": null, "lower_mark_eV": null, "upper_mark_eV": -3.1}, "U 5f": {"electrons_per_atom": 3.2, "centre_eV": -0.1, "lower_mark_eV": -1.7, "upper_mark_eV": 0.0}, "Br 4p": {"electrons_per_atom": 5.5, "centre_eV": -3.27, "lower_mark_eV": -4.2, "upper_mark_eV": -2.6}}, "shares_within_0.3_eV_of_the_valence_band_top_percent": {"U 5f": 95, "Br 4p": 4}, "shares_within_0.3_eV_of_the_conduction_band_bottom_percent": {"U 5f": 73, "U 6d": 17, "Br 4p": 5, "the rest": 5}, "shares_of_the_highest_filled_state_percent": {"U 5f": 94, "Br 4p": 6}, "shares_of_the_lowest_empty_state_percent": {"U 5f": 83, "U 6d": 9, "Br 4p": 3, "the rest": 5}, "other_spins_edge_below_the_valence_band_top_eV": 2.27, "other_spins_edge_above_the_conduction_band_bottom_eV": 0.41, "top_and_bottom_have_opposite_spins": false}, "ground_state": {"method": "r²SCAN+U", "program": "dft", "energy_above_hull_meV_per_atom": 55, "magnetic_order": "ferromagnetic", "kind_of_order_is_decided_in_this_method": false}, "notes_on_the_results": {"notes": ["Part of U 6d lies far down, among the s bands, which pull its lower mark down to −15.5 eV, and can pull its centre too, which comes out at −5.29 eV, so neither is given as a value.", "The highest energy at which K 3p holds most of the states is −13.91 eV, and the next band begins 9.20 eV above that.", "The remaining notes are on the crystal's structure and ground state.", "The magnetic order is undecided, since the lowest states are too close to rank with confidence.", "The electrons with a U may settle in several states, and this is the lowest that a search found in this cell."]}, "run_times": {"this_property": ["r²SCAN+U single point with density of states (20 atoms, 36 k-points, 288-point k-mesh for the density of states, spin-polarised): 3.6 min on 16 vCPUs (Intel Xeon)."]}}